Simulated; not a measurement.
{"title": "FNO breaking the Si–O back bond of (*O)₂SiF₂, on α-cristobalite SiO₂(101) with 4.9 single silanols per nm² (after 1 HF)", "sort": "cleavage of a back bond", "process": "chemical etching, by neutral molecules or atoms in a vacuum, with no ions, light or solvent", "equation": "(*O)₂SiF₂ + FNO(g) → (*O)SiF₃ + *ONO", "notation": "A star marks an atom that is bound to the rest of the solid, a dot a dangling bond, and (g) one molecule or atom in the gas.", "surface": "α-cristobalite SiO₂(101) with 4.9 single silanols per nm². On the reacting Si atom, F took the place of OH. The surface had already been through (*O)₃SiF + HF(g) → (*O)₂SiF₂ + *OH. Each earlier step gave the lowest such product that a search found, whatever its barrier.", "molecules": ["FNO, nitrosyl fluoride"], "series": [{"series": "A molecule breaks one of a surface atom's bonds (the proton's relay: none; the surface: α-cristobalite SiO₂(101) with 4.9 single silanols per nm²; the site: 1; the bond: to *O (a back bond); the atom's end groups: F₂; the atom's bonds to the solid: 2; the earlier steps: 1 × HF)", "what_changes": "the etchant", "here": "FNO"}, {"series": "A molecule breaks one of a surface atom's bonds (the etchant: FNO; the proton's relay: none; the atom's end groups: F₂; the atom's bonds to the solid: 2; the earlier steps: 1 × HF; the kind of bond: one to the solid)", "what_changes": "the surface and its site", "here": "α-cristobalite SiO₂(101) with 4.9 single silanols per nm²; site 1; (*O)₂SiF₂; bond to *O (a back bond)"}, {"series": "A molecule breaks one of a surface atom's bonds (the etchant: FNO; the proton's relay: none; the surface: α-cristobalite SiO₂(101) with 4.9 single silanols per nm²; the site: 1; the atom's end groups at first: F; the kind of bond: one to the solid; the earlier steps' gas: HF)", "what_changes": "the number of earlier steps on that atom", "here": "1, (*O)₂SiF₂, bond to *O (a back bond)"}], "method": {"slab": "The slab was cut from the bulk crystal, with two sheets of tetrahedra. Its lowest layers are held at the bulk's places, and their cut bonds are capped with H. Its top was annealed with the learned potential PET-MAD-S 1.6, and r²SCAN+rVV10 then chose among several forms. For this record DFT relaxed all but the 40 held atoms of the slab's 113 (Si₃₂H₁₆O₆₃F₂), in a periodic cell of 12.86 by 12.86 Å at 99° (1.63 nm²) that is 25 Å high. The cell's sides and the held atoms' places were set beforehand, with our DFT code, another plane-wave PAW code.", "dft": "Plane-wave PAW DFT in VASP 6.6.1, with a cutoff of 500 eV, the Γ point alone, Gaussian smearing of 0.01 eV and a dipole correction. Each gas is one molecule in a box, at the same cutoff. The PAW datasets are VASP's F_GW_new, H_GW, N_GW_new, O_GW_new and Si, whose projectors are applied in real space on slabs. Structures were converged on r²SCAN+rVV10's own forces, to 0.03 eV/Å unless a doubt says otherwise, by our optimiser, in which a learned potential only chooses the next point. Each energy is then a single point from a fresh start, with its total moment held at a whole number. Where a closed shell on a slab had orbitals that polarise easily, or a narrow gap, a start with opposed moments was tried too, and a triplet if that won, if the gap was narrow or, in r²SCAN+rVV10, if one atom had filled and empty levels close together. A molecule with a small gap was tried at other total moments. Other methods began from r²SCAN+rVV10's moments, and on a slab kept an open shell's total. The lowest state is given, and that search can miss a lower one. The values in HSE06-D3(BJ), rev-vdW-DF2 and RPBE are such single points on r²SCAN+rVV10's structures, and not those methods' own minima or saddles. RPBE has no dispersion term, so can put a state that dispersion binds, as it does a large adsorbed molecule, far too high. Short launches in RPBE start each run, seed its spins, and print the charges of r²SCAN+rVV10's orbitals, which they then hold still. Their energies and forces, of which VASP can warn, aren't used. HSE06's exact exchange is on VASP's coarser grid (PRECFOCK = Fast), which by an estimate puts about 1% of such cases off by 0.02 to 0.05 eV, or over 10% of a small value.", "search": "Paths were searched with the potential PET-MAD (PET-MAD-S 1.6, learned from r²SCAN without spin), with D3(BJ) added. From 2 choices of reacting atoms it relaxed 165 poses with the bonds half made, tried to climb from 15 of them to saddles, and drove the bonds from 42 other starts, and found 10 paths, repeats included. 4 of the lowest paths were then tried in DFT. The record gives one that runs downhill from the gas if there is one, and otherwise the lowest, preferring those without side reactions. Each saddle has a negative curvature in DFT, and was followed down on both sides. A lower path, or another reaction altogether, may exist. Any barrier between the gas and the path's start wasn't searched for in DFT. Beside those counts, a second search from 30 new starts, with another learned potential, offered DFT two further paths. The path that is given came from it. Paths that begin after some other reaction were refused. That was so for 4 of the first search's tries, so another reaction may come first. The lowest product was also sought by a second search, from new starts.", "clusters": "A value “on a cluster” is the slab's in HSE06-D3(BJ), plus the named method's less HSE06-D3(BJ)'s on H4F3NO3Si2, which is cut from each structure around the reacting atoms, with H on its 4 cut bonds. A gas is its own cluster. Those runs are PySCF's, all-electron and scalar-relativistic (X2C), with density fitting and no counterpoise correction. The functionals are in x2c-TZVPPall with added diffuse functions, and the VV10 and rVV10 terms are evaluated on densities that were converged without them. CCSD(T) is on restricted Hartree–Fock orbitals in x2c-TZVPPall, with a frozen core, and without the empty natural orbitals that MP2 and HSE06 hardly fill. MP2 adds those orbitals and the step to x2c-QZVPPall with diffuse functions, without extrapolating. Whatever the cluster leaves out, such as most of a molecule's binding by dispersion, stays the hybrid's. As a test of the cut, the change from r²SCAN+rVV10 to HSE06-D3(BJ) in the barrier differs by 0.05 eV between cluster and slab, or 8% of that value. In six steps of deposition, ωB97M-V's values on a cluster lay a mean 0.07 eV (6%) from its values on the whole slab in our DFT code, mostly binding more, and 0.19 eV (25%) for one adsorption.", "zero_point_terms": "They are harmonic, from the vibrations of 9 atoms at and around the reacting bonds, with all the others held. DFT's are from central differences of 0.03 Å, which soften the turning of an X–H, so that a free H₂'s or HF's reads up to about 200i cm⁻¹. "}, "known_errors": ["Where 17 saddles from the same search were set against experiments, mostly for small molecules on silicon and metals, r²SCAN+rVV10's energy from the gas was off by 0.38 eV on average (70% of their mean size), and too low in 16. Against seven measured activation energies of eliminations from silanes, halodisilanes and germanes in the gas, r²SCAN+rVV10 with zero-point terms was off by 0.18 eV on average (8%), and missed our mark on the changes between like reactions (0.28 eV off, or about 100% of their mean size). On those molecules ωB97M-V (7%) and CCSD(T) (5%) met our marks. The highest step of one atom's removal didn't predict the measured activation energies of eight whole etches of Si and SiO₂, and missed our mark. Three of those, all by halogens or their atoms, had a stage for which no path to a stable product was found, and the other five were off by 0.8 eV on average (about 80%). These checks, and any counts of repeated searches, are from calculations in our DFT code, another code. The quickest 26 of 28 steps that were searched afresh in both codes had the same sort of outcome, though in one a search found only a part of the path. Their r²SCAN+rVV10 barriers and other energies differed by a mean 0.018 eV (under 2%), and by at most 0.05 eV but for two reaction energies (0.13 and 0.28 eV), whose searches probably found different products. The other 2 weren't compared.", "In a random 44 steps with a whole barrier, a harder search from another seed moved that by a mean 0.04 eV (3%), and lowered no highest saddle by over 0.05 eV, but in two it found only a barrier 0.3 or 0.5 eV (5 or 48%) higher. Of eight with a partial or stray path, it lowered one by 1.05 eV (75% of those barriers' mean). Of 11 with no barrier, it gave a saddle in one. ", "Energies are electronic ones, extrapolated to no smearing, with no zero-point, thermal or entropy terms and no spin–orbit coupling. They hold for this slab and coverage, and the slab's size wasn't varied for this case.", "A surface that earlier steps prepared may not be in its lowest form. "], "doubts": ["In this step both of the molecule's halves form new bonds. A step in which one atom is taken and the rest escapes as a radical wasn't searched, and may be easier."], "reacting_bonds": {"mechanism_searched": "The reacting Si atom gains F, and the O atom from which it parts gains NO.", "site_and_mechanism": "directly", "bonds_to_form": ["Si81–F114", "O85–N115"], "bonds_to_break": ["F114–N115", "Si81–O85"]}, "outcome": "Two saddles were found on the path.", "values": [{"quantity": "barrier", "definition": "The energy of saddle 1 less that of the adsorbed complex. It's the path's largest rise from a minimum to a later saddle. The path itself starts 0.29 eV above the latter, and no barrier between those two was calculated.", "eV": {"r²SCAN+rVV10": 0.6, "CCSD(T) on a cluster": 0.71, "HSE06-D3(BJ)": 0.72, "rev-vdW-DF2": 0.66, "RPBE": 0.87, "ωB97M-V on a cluster": 0.62}, "agreement": "The slab's 3 methods with dispersion span 0.12 eV, or 20% of r²SCAN+rVV10's value.", "zero_point_term_to_add_eV": {"r²SCAN+rVV10": 0.0}}, {"quantity": "saddle's energy from the gas", "definition": "The energy of saddle 1 less that of the reactants apart. It's negative where the saddle lies below the gas's level.", "eV": {"r²SCAN+rVV10": 0.07, "CCSD(T) on a cluster": 0.26, "HSE06-D3(BJ)": 0.3, "rev-vdW-DF2": 0.18, "RPBE": 0.74, "ωB97M-V on a cluster": 0.21}, "agreement": "The slab's 3 methods with dispersion agree on the sign, and span 0.23 eV. RPBE, without dispersion, has the same sign as r²SCAN+rVV10.", "zero_point_term_to_add_eV": {"r²SCAN+rVV10": 0.03}}, {"quantity": "reverse barrier", "definition": "The energy of saddle 1 less that of the path's end. It's the largest such rise on the way back from the path's end.", "eV": {"r²SCAN+rVV10": 0.33, "CCSD(T) on a cluster": 0.41, "HSE06-D3(BJ)": 0.35, "rev-vdW-DF2": 0.33, "RPBE": 0.3, "ωB97M-V on a cluster": 0.26}, "agreement": "The slab's 3 methods with dispersion span 0.02 eV, or 6% of r²SCAN+rVV10's value.", "zero_point_term_to_add_eV": {"r²SCAN+rVV10": -0.01}}, {"quantity": "adsorption energy", "definition": "The energy of the adsorbed complex less that of the reactants apart. It's negative where the gas binds, before it reacts. Only places near the reacting sites were searched.", "eV": {"r²SCAN+rVV10": -0.52, "CCSD(T) on a cluster": -0.45, "HSE06-D3(BJ)": -0.41, "rev-vdW-DF2": -0.48, "RPBE": -0.13, "ωB97M-V on a cluster": -0.42}, "agreement": "The slab's 3 methods with dispersion agree on the sign, and span 0.11 eV, or 21% of r²SCAN+rVV10's value. RPBE, without dispersion, has the same sign as r²SCAN+rVV10.", "zero_point_term_to_add_eV": {"r²SCAN+rVV10": 0.03}}, {"quantity": "reaction energy", "definition": "The energy of the path's end less that of the reactants apart. It's negative where the step releases energy. The product is the minimum in which this path ends, and may not be the lowest.", "eV": {"r²SCAN+rVV10": -0.26, "CCSD(T) on a cluster": -0.15, "HSE06-D3(BJ)": -0.05, "rev-vdW-DF2": -0.15, "RPBE": 0.44, "ωB97M-V on a cluster": -0.05}, "agreement": "The slab's 3 methods with dispersion agree on the sign, and span 0.21 eV, or 81% of r²SCAN+rVV10's value. RPBE, without dispersion, has the opposite sign to r²SCAN+rVV10.", "zero_point_term_to_add_eV": {"r²SCAN+rVV10": 0.05}}, {"quantity": "reaction energy to the lowest product found", "definition": "The same equation's energy, to the lowest product of a separate search over sites and conformers, which a learned potential proposed and DFT relaxed. No path to that product was calculated. This case's series take this value. Its route or site: directly. In it O78 is bonded to N115 and Si54; Si81 is bonded to F114, F111, F112 and O85; F114 is bonded to Si81; N115 is bonded to O116 and O78.", "eV": {"r²SCAN+rVV10": -0.31, "HSE06-D3(BJ)": -0.22, "rev-vdW-DF2": -0.2, "RPBE": 0.3}, "agreement": "The slab's 3 methods with dispersion agree on the sign, and span 0.11 eV, or 35% of r²SCAN+rVV10's value. RPBE, without dispersion, has the opposite sign to r²SCAN+rVV10."}], "rate_constants": {"about": "log₁₀ of rates in s⁻¹ over one saddle at one site, by harmonic transition-state theory. Each takes its method's energies, and r²SCAN+rVV10's quantum vibrations of the atoms that the zero-point terms cover, with those under 50 cm⁻¹ raised to that. The spread is that of the methods with dispersion. It isn't the whole error, since tunnelling, other paths, anharmonic motion and the other atoms' entropy are left out. None is given where a barrier is too low for the theory, or from a molecule that the method binds by under 3kT. They haven't been checked against measurements, and aren't rates of growth or etching.", "tables": [{"of": "From the gas over saddle 1. It's for a free site and an ideal gas at 1 Torr, and holds while adsorbed molecules mostly desorb again. None is given where they would mostly fill the site.", "rates": [{"celsius": 25, "log10_per_second": {"r²SCAN+rVV10": -1.1, "CCSD(T) on a cluster": -4.2, "HSE06-D3(BJ)": -5.0, "rev-vdW-DF2": -2.9, "RPBE": -12.4, "ωB97M-V on a cluster": -3.3}, "spread_in_decades": 3.9}, {"celsius": 250, "log10_per_second": {"r²SCAN+rVV10": -0.1, "CCSD(T) on a cluster": -1.9, "HSE06-D3(BJ)": -2.3, "rev-vdW-DF2": -1.2, "RPBE": -6.5, "ωB97M-V on a cluster": -1.4}, "spread_in_decades": 2.2}, {"celsius": 600, "log10_per_second": {"r²SCAN+rVV10": 0.6, "CCSD(T) on a cluster": -0.5, "HSE06-D3(BJ)": -0.7, "rev-vdW-DF2": 0.0, "RPBE": -3.2, "ωB97M-V on a cluster": -0.2}, "spread_in_decades": 1.3}]}, {"of": "From the adsorbed complex over saddle 1. The molecule can desorb instead, so this doesn't rank gases by how readily they react.", "rates": [{"celsius": 25, "log10_per_second": {"r²SCAN+rVV10": 1.5, "CCSD(T) on a cluster": -0.4, "HSE06-D3(BJ)": -0.6, "rev-vdW-DF2": 0.4, "RPBE": -3.1, "ωB97M-V on a cluster": 1.0}, "spread_in_decades": 2.1}, {"celsius": 250, "log10_per_second": {"r²SCAN+rVV10": 5.8, "CCSD(T) on a cluster": 4.7, "HSE06-D3(BJ)": 4.6, "rev-vdW-DF2": 5.2, "RPBE": null, "ωB97M-V on a cluster": 5.5}, "spread_in_decades": 1.2}, {"celsius": 600, "log10_per_second": {"r²SCAN+rVV10": 8.0, "CCSD(T) on a cluster": 7.4, "HSE06-D3(BJ)": 7.3, "rev-vdW-DF2": 7.7, "RPBE": null, "ωB97M-V on a cluster": 7.9}, "spread_in_decades": 0.7}]}, {"of": "Backwards from the path's end over saddle 1.", "rates": [{"celsius": 25, "log10_per_second": {"r²SCAN+rVV10": 7.1, "CCSD(T) on a cluster": 5.8, "HSE06-D3(BJ)": 6.8, "rev-vdW-DF2": 7.1, "RPBE": 7.6, "ωB97M-V on a cluster": 8.3}, "spread_in_decades": 2.5}, {"celsius": 250, "log10_per_second": {"r²SCAN+rVV10": 9.5, "CCSD(T) on a cluster": 8.7, "HSE06-D3(BJ)": 9.3, "rev-vdW-DF2": 9.5, "RPBE": 9.8, "ωB97M-V on a cluster": 10.2}, "spread_in_decades": 1.5}, {"celsius": 600, "log10_per_second": {"r²SCAN+rVV10": 10.8, "CCSD(T) on a cluster": 10.3, "HSE06-D3(BJ)": 10.7, "rev-vdW-DF2": 10.8, "RPBE": 10.9, "ωB97M-V on a cluster": 11.2}, "spread_in_decades": 0.9}]}]}, "notes": ["Where two minima follow each other on the path, the saddle between them wasn't located. They can differ in conformation or in bonding."], "states": {"about": "All of these are r²SCAN+rVV10's, unless a key names another method. An atom's number is its place in the cell, and a bonded neighbour is any atom within about 1.3 times the sum of the covalent radii, which at a saddle can be a mere contact. Energies count from the surface before the step, with any arriving gas far away. An imaginary wavenumber is from DFT's curvature along a direction that the optimiser's model gave, so its size is roughly a lower limit. Stiff vibrations are the harmonic ones above 1300 cm⁻¹, of the atoms around the reacting bonds alone. A slab's gap and edges are those of the whole thin slab at its k-points, surface states and underside included, so they aren't the material's own. Where a molecule has no bound empty level, its LUMO is a state of its box. The dipole is the whole cell's, and is positive where its positive end is on top. Bader's charges are from VASP's smooth valence density, in basins that critic2 found, and in tests lay up to 0.23 e from those of our DFT code (about 6% of Si's, and 10% of H's). ", "in_order": [{"state": "the surface before the step", "is": "a minimum", "lengths_Å": {"Si81–O85": 1.6}, "bonded_neighbours_Å": {"Si81": "F112 1.57, F111 1.58, O85 1.60, O78 1.60", "O85": "Si81 1.60, Si61 1.61"}, "bader_charges_e": {"Si81": 3.28, "O85": -1.62}, "gap_eV": {"r²SCAN+rVV10": 6.62, "HSE06-D3(BJ)": 7.72}, "band_edges_from_the_vacuum_eV": {"r²SCAN+rVV10": {"highest_filled": -8.2, "lowest_empty": -1.59}, "HSE06-D3(BJ)": {"highest_filled": -9.16, "lowest_empty": -1.44}}, "dipole_e_Å": -0.18, "angles_deg": {"Si81–O85–Si61": 159}}, {"state": "the arriving gas", "is": "a molecule of NOF", "lengths_Å": {"F114–N115": 1.54}, "stiff_vibrations_per_cm": [1976], "bonded_neighbours_Å": {"F114": "N115 1.54", "N115": "O116 1.13, F114 1.54"}, "bader_charges_e": {"F114": -0.39, "N115": 0.9}, "homo_lumo_gap_eV": {"r²SCAN+rVV10": 4.02, "HSE06-D3(BJ)": 5.59}}, {"state": "the adsorbed complex", "is": "a minimum off the path, the lowest that was found with the gas whole, which may lie at another site", "energy_eV": -0.52, "lengths_Å": {"F114–N115": 1.68, "F114–H102": 1.64, "F114–O98": 2.61}, "stiff_vibrations_per_cm": [2113], "bonded_neighbours_Å": {"O98": "H102 0.98, Si74 1.62", "H102": "O98 0.98", "F114": "N115 1.68", "N115": "O116 1.11, F114 1.68"}, "bader_charges_e": {"O98": -1.53, "H102": 0.72, "F114": -0.48, "N115": 1.0, "sum over the atoms from the gas": 0.02}, "gap_eV": {"r²SCAN+rVV10": 3.17, "HSE06-D3(BJ)": 4.77}, "dipole_e_Å": -0.2}, {"state": "the path's start", "is": "a minimum", "energy_eV": -0.23, "lengths_Å": {"Si81–F114": 3.04, "O85–N115": 3.03, "F114–N115": 1.56, "Si81–O85": 1.6}}, {"state": "saddle 1", "is": "a saddle", "energy_eV": 0.07, "lengths_Å": {"Si81–F114": 1.99, "O85–N115": 2.44, "F114–N115": 1.8, "Si81–O85": 1.65}, "angles_deg": {"N115–F114–Si81": 112, "O85–Si81–F114": 82, "F114–N115–O85": 67, "Si81–O85–N115": 99}, "stiff_vibrations_per_cm": [2174], "bonded_neighbours_Å": {"Si81": "F111 1.60, F112 1.60, F114 1.99, O85 1.65, O78 1.65", "O85": "Si61 1.62, Si81 1.65", "F114": "Si81 1.99", "N115": "O116 1.10"}, "bader_charges_e": {"Si81": 3.29, "O85": -1.58, "F114": -0.6, "N115": 1.04, "sum over the atoms from the gas": -0.04}, "gap_eV": {"r²SCAN+rVV10": 2.16, "HSE06-D3(BJ)": 3.65}, "dipole_e_Å": 0.01}, {"state": "intermediate 1", "is": "a minimum", "energy_eV": 0.05, "lengths_Å": {"Si81–F114": 1.79, "O85–N115": 2.26, "F114–N115": 1.95, "Si81–O85": 1.69}}, {"state": "intermediate 2", "is": "a minimum", "energy_eV": -0.2, "lengths_Å": {"Si81–F114": 1.6, "O85–N115": 2.0, "F114–N115": 2.77, "Si81–O85": 1.89}}, {"state": "saddle 2", "is": "a saddle", "energy_eV": -0.12, "lengths_Å": {"Si81–F114": 1.58, "O85–N115": 1.83, "F114–N115": 2.84, "Si81–O85": 2.31}, "angles_deg": {"N115–F114–Si81": 93, "O85–Si81–F114": 78, "F114–N115–O85": 61, "Si81–O85–N115": 106}, "stiff_vibrations_per_cm": [2106], "bonded_neighbours_Å": {"Si81": "F111 1.57, F114 1.58, F112 1.63, O78 1.60", "O85": "Si61 1.64", "F114": "Si81 1.58", "N115": "O116 1.11"}, "bader_charges_e": {"Si81": 3.28, "O85": -1.23, "F114": -0.83, "N115": 0.92, "sum over the atoms from the gas": -0.39}, "gap_eV": {"r²SCAN+rVV10": 2.52, "HSE06-D3(BJ)": 4.07}, "dipole_e_Å": 0.1}, {"state": "the path's end", "is": "a minimum", "energy_eV": -0.26, "lengths_Å": {"Si81–F114": 1.56, "O85–N115": 1.66, "F114–N115": 3.12, "Si81–O85": 2.9}, "stiff_vibrations_per_cm": [1984], "bonded_neighbours_Å": {"Si81": "F114 1.56, F111 1.57, F112 1.59, O78 1.59", "O85": "Si61 1.65, N115 1.66", "F114": "Si81 1.56", "N115": "O116 1.13, O85 1.66"}, "bader_charges_e": {"Si81": 3.28, "O85": -1.11, "F114": -0.83, "N115": 0.83, "sum over the atoms from the gas": -0.5}, "gap_eV": {"r²SCAN+rVV10": 3.21, "HSE06-D3(BJ)": 4.8}, "dipole_e_Å": 0.14}]}, "structures": {"about": "Positions in Å of the reacting groups and the atoms that hold them, with the vacuum along +z. The minima and saddles are r²SCAN+rVV10's. The slab is periodic in its plane, so two bonded atoms may be printed a cell apart.", "the path's start": "Si61 7.32 14.18 11.87; O78 3.62 13.41 12.43; Si81 4.79 13.26 13.50; O85 6.24 13.56 12.89; F111 4.46 14.31 14.63; F112 4.71 11.84 14.16; F114 6.72 12.95 15.83; N115 8.15 13.12 15.21; O116 8.64 12.12 15.09", "saddle 1": "Si61 7.28 14.18 11.86; O78 3.78 13.57 12.36; Si81 4.77 13.30 13.64; O85 6.23 13.56 12.92; F111 4.20 14.45 14.60; F112 4.23 11.85 14.04; F114 5.93 12.94 15.22; N115 7.68 12.94 14.79; O116 8.03 11.90 14.79", "saddle 2": "Si61 7.41 14.11 11.85; O78 3.86 13.42 12.36; Si81 4.36 13.36 13.87; O85 6.45 13.28 12.89; F111 5.00 14.64 14.51; F112 2.95 13.31 14.69; F114 4.93 12.00 14.44; N115 7.62 12.90 14.24; O116 7.52 11.84 14.55", "the path's end": "Si61 7.50 14.04 11.82; O78 3.60 13.27 12.51; Si81 4.01 13.24 14.04; O85 6.64 13.05 12.81; F111 4.97 14.41 14.44; F112 2.77 13.45 15.00; F114 4.62 11.87 14.48; N115 7.60 12.71 14.12; O116 7.24 11.77 14.64"}, "run_times": ["search for the lowest product with the learned potential PET-MAD and D3(BJ), 3 runs (113 to 116 atoms): 396 to 657 s each on 16 vCPUs (AMD EPYC, Intel Xeon).", "relaxations with the learned potential PET-MAD and D3(BJ) (113 atoms): 510 s on 8 vCPUs (AMD EPYC).", "search for the step's paths with the learned potential PET-MAD and D3(BJ) (116 atoms): 13,792 s on 16 vCPUs (AMD EPYC).", "starts for a second search with the learned potential PET-MAD and D3(BJ) (116 atoms): 433 s on 8 vCPUs (AMD EPYC).", "searches for saddles and their ends with a learned potential, and not DFT (116 atoms): 101 s on one shared H100.", "single points on a second search's paths with the learned potential PET-MAD and D3(BJ) (116 atoms): 209 s on 4 vCPUs (AMD EPYC).", "first guesses at the step's saddles with the learned potential PET-MAD and D3(BJ) (116 atoms): 338 s on 16 vCPUs (Intel Xeon).", "relaxations with a learned potential, and not DFT (116 atoms): 37 s on one shared H100.", "checks of the proposed structures with the learned potential PET-MAD and D3(BJ) (116 atoms): 55 s on 8 vCPUs (AMD EPYC).", "single points of a molecule or a capped cluster in HSE06-D3(BJ), ωB97M-V, r²SCAN+rVV10, in a triple-zeta basis, in PySCF, 6 runs (3 to 13 atoms): 19 to 106 s each on 8 vCPUs (AMD EPYC).", "CCSD(T) of a molecule or a capped cluster in a triple-zeta basis, with MP2 in a quadruple-zeta one, in PySCF, 2 runs (3 to 10 atoms): 12 to 84 s each on 8 vCPUs (AMD EPYC).", "CCSD(T) of a molecule or a capped cluster in a triple-zeta basis, with MP2 in a quadruple-zeta one, in PySCF, 4 runs (13 atoms): 414 to 709 s each on 16 vCPUs (AMD EPYC)."]}